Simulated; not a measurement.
{"step": "CH3* → CH2* + H*", "face": "Ni₂Al₃(10-11)", "about": "Part of a network of reactions for the thermal atomic layer deposition of Ni2Al3 on itself. The slab was cut from the crystal at rev-vdW-DF2's lattice (a = 4.023, c = 4.895 Å), and is 8.5 Å thick, with its lowest 56% of atoms held and Al outermost. In rev-vdW-DF2 it had the lowest surface energy of 27 endings of 9 low-index faces that aren't polar, each in its smallest cell, at chemical potentials midway between those of the film's equilibria with its two neighbouring solids. In rev-vdW-DF2's tests of this slab with Cl, CO and an adatom, a finer k-mesh than the energies' moved an energy of adsorption by up to 0.01 eV (0.9%), a wider cell (where the site was the same) by 0.01 eV (0.9%), and more held layers by 0.04 eV (2.9%), where the percentages are of those energies' mean size.", "method": "Plane-wave PAW DFT in our DFT code. rev-vdW-DF2 made the structures and vibrations, from starts that learned potentials proposed, and r²SCAN+rVV10, optB88-vdW and RPBE are single points on those structures. optB88-vdW is close kin to rev-vdW-DF2, so their agreement shows little, and RPBE has no dispersion, so it binds large fragments too weakly. A star marks what is adsorbed. Each fragment is alone in its cell on a clean face, where a film that grows is crowded and rough. Energies are electronic, with no zero-point energy unless they say so. The slab is Al60Ni30, with its lowest 50 atoms held, in a cell of 1.21 nm² by 25 Å, with a dipole correction. Its k-mesh is 2×2 shifted for structures and 3×3 for energies, which are extrapolated from a Gaussian smearing of 0.2 eV. Each energy had a search for lower electronic states. rev-vdW-DF2's also tested for a magnet, and the other methods have spin only where it found one. Wavenumbers are with the slab held still, so by the reduced mass the stretch of a bond to one of its atoms is too low, by up to about half where that atom is much the lighter. Reactants and products are each at their lowest found, and apart, from runs that aren't among those timed here. Atoms count as bonded within 1.22 times the sum of their covalent radii plus 0.1 Å, and hollows of different stacking aren't told apart.", "search": "The learned potential PET-MAD began 18 scans and 40 guesses with the bonds half made, and refined the lowest, which it also tried at 24 other places. Another learned potential climbed from 32 copies of the lowest tops. DFT tried 3 of the lowest paths, and a lower one may exist. Moves between sites and conformers are taken to be faster than the step. One calculator jumped between all these structures, which is the likely cause of any warning on its trajectory's energy.", "known_errors": ["Against 15 barriers of small molecules on Ru, Rh, Ir and NiAl, derived from measurements (three are those of functionals that match molecular beams, one of them RPBE), the mean absolute error was 0.41 eV (46% of the mean size) in rev-vdW-DF2, 0.50 (55%) in r²SCAN+rVV10, 0.35 (39%) in optB88-vdW and 0.16 (18%) in RPBE. On average rev-vdW-DF2 put the 7 from the gas 0.56 eV (77%) too low, the 5 splittings on the surface 0.29 eV (31%) too low and the 3 recombinations 0.28 eV (22%) too high. In rev-vdW-DF2, 29 differences between them of over 0.2 eV (0.87 on average) were 58% off, and 86% had the right sign. So rev-vdW-DF2 missed our pass mark (0.2 eV and 25%, with differences under 50% off and 85% right in sign). RPBE met it. Trends between faces are barely tested. No measured case had a halogen, a precursor or a large ligand, or was on Mo or a silicide.", "A random 162 steps were searched again on PET-MAD alone, about three times as hard and from another seed. In rev-vdW-DF2 its top was over 0.1 eV lower (about 14% of a typical barrier) in 24, and that much higher in 11. Only 10 of the lower ones were converged saddles that lead to the products, and those were at most 0.5 eV lower.", "As a test of the program alone, VASP made r²SCAN+rVV10 single points on the same structures for 1099 steps of smaller fragments without spin. Its barriers differed from our DFT code's by a mean 0.004 eV (0.6% of their mean size), and by at most 0.03."], "outcome": "The top is a saddle that was converged on DFT's forces, with a negative curvature along its mode. DFT relaxations from its two sides gave the structures before and after it. Those could stop at 0.05 eV/Å, so either may be a shelf and no true minimum.", "top_above_the_reactants_eV": {"rev-vdW-DF2": 1.44, "r²SCAN+rVV10": 1.56, "optB88-vdW": 1.49, "RPBE": 1.5, "range": "0.12 eV, 8% of their mean size (0.12 eV without RPBE)"}, "reaction_energy_eV": {"rev-vdW-DF2": -0.02, "r²SCAN+rVV10": 0.0, "optB88-vdW": -0.07, "RPBE": 0.02, "range": "0.09 eV, of values near zero (0.07 eV without RPBE)", "signs": "too near zero to tell"}, "rates": {"about": "By transition-state theory, at kT/h over the highest in free energy of the top and the two sides, with no tunnelling, diffusion or count of equivalent paths. Where two fragments meet, a constant is per site, and is to be multiplied by both coverages. The adsorbate's atoms vibrate harmonically on a rigid slab, with imaginary modes and those under 50 cm⁻¹ raised to that, which understates the entropy of what is loosely bound.", "°C": [200, 300, 400], "forward": {"rev-vdW-DF2_zero_point_change_to_the_top_eV": -0.17, "rev-vdW-DF2_prefactor_over_the_top_at_300_°C_per_s": "8.0e+11", "log10_rate_constant_per_s": {"rev-vdW-DF2": [-1.7, 0.7, 2.4], "r²SCAN+rVV10": [-2.9, -0.3, 1.5], "optB88-vdW": [-2.2, 0.3, 2.1], "RPBE": [-2.4, 0.2, 1.9], "range": [1.2, 1.0, 0.9], "range_without_RPBE": [1.2, 1.0, 0.9]}}, "backward": {"rev-vdW-DF2_zero_point_change_to_the_top_eV": -0.05, "rev-vdW-DF2_prefactor_over_the_top_at_300_°C_per_s": "7.5e+12", "log10_rate_constant_per_s": {"rev-vdW-DF2": [-2.2, 0.4, 2.3], "r²SCAN+rVV10": [-3.2, -0.3, 1.6], "optB88-vdW": [-3.2, -0.4, 1.6], "RPBE": [-2.4, 0.3, 2.2], "range": [1.0, 0.8, 0.7], "range_without_RPBE": [1.0, 0.8, 0.7]}}}, "in_rev-vdW-DF2": {"apart": {"CH3*": "C to 1 Al", "CH2*": "C to 2 Al", "H*": "H to 1 Al"}, "along_the_path": {"before": {"eV_against_the_top_on_the_structures_mesh": -1.48, "parting_C1–H2_Å": 1.1, "bonded": "C to 1 Al"}, "top": {"eV_against_the_top_on_the_structures_mesh": 0.0, "parting_C1–H2_Å": 1.63, "bonded": "C to 2 Al; H to 2 Al"}, "after": {"eV_against_the_top_on_the_structures_mesh": -1.23, "parting_C1–H2_Å": 3.27, "bonded": "C to 2 Al; H to 1 Al"}}, "at_the_top": {"bonds_to_the_slab_Å": {"C1–Al(s)": [2.05, 2.16], "H2–Al(s)": [1.88, 2.02]}, "own_bonds_Å": {"C1–H3": 1.11, "C1–H4": 1.1}, "bader_charge_e": -1.44, "bader_charges_e": {"C1": -1.07, "H2": -0.4, "H3": 0.01, "H4": 0.03}, "work_function_eV": {"clean": 3.87, "with_it": 3.94}, "largest_move_of_a_slab_atom_Å": 0.48, "wavenumbers_cm-1": "1325i 196 280 464 509 621 779 861 1169 1347 2913 2986", "structure_Å": "C1 0.00 0.00 1.84; H2 1.42 -0.72 1.51; H3 -0.79 -0.51 2.43; H4 0.67 0.50 2.55; Al(s) 0.24 -1.40 0.21; Al(s) -0.45 1.20 0.24; Al(s) 2.94 -0.72 0.18"}}, "run_times": ["a search for a fragment's poses with the learned potential PET-MAD (94 atoms): 131 s on 16 vCPUs (Intel Xeon).", "a search for a step's saddles with the learned potential PET-MAD (94 atoms): 1,314 s on 16 vCPUs (Intel Xeon).", "rev-vdW-DF2 search for a saddle and its ends in our DFT code, with the learned potential PET-MAD choosing the steps, 2 runs (94 atoms): 388 to 2,860 s each on 16 vCPUs (AMD EPYC, Intel Xeon).", "rev-vdW-DF2 relaxation of a slab in our DFT code (90 atoms): 31 s on 16 vCPUs (AMD EPYC).", "rev-vdW-DF2 single point on a slab in our DFT code, with a search for lower electronic states, 3 runs (90 to 94 atoms): 43 to 650 s each on 16 vCPUs (AMD EPYC, Intel Xeon).", "r²SCAN+rVV10 single point on a slab in our DFT code, with a search for lower electronic states, 2 runs (90 to 94 atoms): 135 to 241 s each on 16 vCPUs (AMD EPYC, Intel Xeon).", "optB88-vdW single point on a slab in our DFT code, with a search for lower electronic states, 2 runs (90 to 94 atoms): 32 to 72 s each on 16 vCPUs (AMD EPYC, Intel Xeon).", "RPBE single point on a slab in our DFT code, with a search for lower electronic states, 2 runs (90 to 94 atoms): 42 to 84 s each on 16 vCPUs (AMD EPYC, Intel Xeon).", "searches for saddles and their ends with a learned potential, and not DFT (94 atoms): 7 s on one shared H100.", "rev-vdW-DF2 force constants of an adsorbate by finite differences in our DFT code (94 atoms): 642 s on 16 vCPUs (Intel Xeon)."]}